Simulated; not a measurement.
{"formula": "Rh3Pt2Ga3", "space_group": "Immm", "property": "electric field gradients and quadrupole couplings", "method": {"name": "r²SCAN", "program": "dft", "known_error": "These runs use's own PAW data, which differ from the ground state's."}, "notes": ["The gradients are for atoms at rest. Vzz is the tensor's principal value of largest size. A coupling is the size of eQVzz/h, for the isotope's tabulated quadrupole moment Q (Stone, IAEA, INDC(NDS)-0833, 2021). A site's number counts its element's sites in the structure's order.", "Spin–orbit coupling is left out, which can move the gradients at and beside Pt. In our tests it moved some heavy elements' by next to nothing, and Bi's in Bi₂Se₃ by over half.", "We haven't compared a gradient at Pt with measurement, so the known error doesn't cover it."], "caution": "Some of these results are doubtful; see the notes after them.", "values": {"sites": {"Rh1": {"Vzz_1e21_V_per_m2": -0.66, "asymmetry": 0.12}, "Rh2": {"Vzz_1e21_V_per_m2": 1.27, "asymmetry": 0.55}, "Pt": {"Vzz_1e21_V_per_m2": 8.37, "asymmetry": 0.97, "Vzz_axis": "along c"}, "Ga1": {"Vzz_1e21_V_per_m2": 3.29, "asymmetry": 0.86, "isotope": "69Ga", "quadrupole_coupling_size_MHz": 13.6, "highest_NQR_line_MHz": 7.59}, "Ga2": {"Vzz_1e21_V_per_m2": -2.45, "asymmetry": 0.58, "isotope": "69Ga", "quadrupole_coupling_size_MHz": 10.1, "highest_NQR_line_MHz": 5.34}}}, "structure": {"cell": {"a": 2.998, "b": 4.326, "c": 17.452}, "sites": [["Rh", "2a", 0, 0, 0], ["Rh", "4j", 0.5, 0, 0.3824], ["Pt", "4i", 0, 0, 0.2348], ["Ga", "2c", 0.5, 0.5, 0], ["Ga", "4j", 0.5, 0, 0.1199]], "relaxed_in": "r²SCAN", "starting_structure": "a calculated one from the Alexandria database"}, "ground_state": {"method": "r²SCAN", "program": "dft", "energy_above_hull_meV_per_atom": 40, "magnetic_order": "none"}, "notes_on_the_results": {"notes": ["By Löwdin's projections in the DFT code, Pt's d orbitals hold 8.99 electrons, and dxy + dx²−y² − (dxz + dyz)/2 − dz² is −0.05, with z along the axis of Vzz. These counts move charge from anions to cations, so they compare only between sites with like neighbours, and to about 0.03 electron. A positive imbalance makes Vzz more positive, but uneven p orbitals, which aren't counted, often outweigh it.", "The gradient at Pt is what is left of large parts that cancel.", "At Rh1, Rh2, Ga1 and Ga2, a coarser mesh of k-points may change the gradient by up to a quarter, or by 0.04 × 10²¹ V/m² where it is small.", "Where the asymmetry is near 1, Vzz's sign and axis say little."]}, "run_times": {"this_property": ["r²SCAN single point with electric field gradients (8 atoms, 4,096 k-points): 3.0 min on 4 vCPUs (Intel Xeon).", "r²SCAN single point with electric field gradients on a coarser k-mesh as a check (8 atoms, 1,728 k-points): 64 s on 4 vCPUs (Intel Xeon).", "r²SCAN single point (8 atoms, 768 k-points): 44 s on 4 vCPUs (AMD EPYC).", "Together these used 19 vCPU-minutes."]}}